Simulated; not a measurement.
{"formula": "CsAu3S2", "space_group": "P-3m1", "property": "electronic permittivity and Born charges", "method": {"name": "HSE06 perturbation theory, with the ions held, on the structure from r²SCAN+rVV10", "program": "dft", "known_error": "In our tests of HSE06 on 19 crystals without moments, the electronic permittivity was typically 2% from the measured one, and at worst 35% too low."}, "notes": ["The indices and the reflectance, at normal incidence, hold well below the gap and above the vibrations, and the polarisability is by Clausius and Mossotti's relation. A single permittivity is a mean over directions, and the single index and the reflectance follow from the mean electronic permittivity. The principal indices are listed lowest first, and the birefringence is their spread.", "Tensors have x along a and y in the plane of a and b, and a Born tensor is that of the atom at its site's listed position, with a row for each direction of the field.", "The structure's stability wasn't tested in HSE06.", "The values leave out spin–orbit coupling.", "The remaining notes are on the crystal's structure and ground state.", "The gap in r²SCAN+rVV10 is typically 20 to 30% too narrow, by our tests.", "With spin–orbit coupling a gap in r²SCAN+rVV10 is usually too narrow, so it needn't be nearer the real one than the gap without."], "caution": "The crystal's structure or ground state is in some doubt; see the notes after the results.", "structure": {"cell": {"a": 6.218, "c": 4.984}, "sites": [["Cs", "1a", 0, 0, 0], ["Au", "3f", 0.5, 0, 0.5], ["S", "2d", "1/3", "2/3", 0.2021]], "relaxed_in": "r²SCAN+rVV10", "starting_structure": "a measured one from the Crystallography Open Database"}, "values": {"electronic_permittivity": 5.19, "refractive_index": 2.28, "principal_refractive_indices": [2.033, 2.393, 2.393], "birefringence": 0.36, "reflectance_below_the_gap": 0.152, "electronic_polarisability_Å3_per_formula_unit": 23.2, "electronic_permittivity_tensor": [[5.73, 0, 0], [0, 5.73, 0], [0, 0, 4.13]], "born_charges_e": [{"site": "Cs", "mean": 1.45, "tensor": [[1.53, 0, 0], [0, 1.53, 0], [0, 0, 1.3]]}, {"site": "Au", "mean": 0.22, "tensor": [[-0.43, 0, 0], [0, 0.92, 0.73], [0, 0.35, 0.15]]}, {"site": "S", "mean": -1.05, "tensor": [[-1.13, 0, 0], [0, -1.13, 0], [0, 0, -0.88]]}]}, "ground_state": {"method": "r²SCAN+rVV10", "program": "dft", "energy_above_hull_meV_per_atom": 0, "magnetic_order": "none"}, "notes_on_the_results": {"notes": ["The remaining notes are on the crystal's structure and ground state.", "Learned potentials relaxed some other structures of this formula and put them higher, and DFT didn't calculate them, so one may still be lower."]}, "run_times": {"this_property": ["HSE06 single point (6 atoms, 36 k-points): 8 s on 16 vCPUs (AMD EPYC).", "HSE06 DFPT permittivity and Born charges with their ground state (6 atoms, 36 k-points, 6×6×6 k-mesh for the field's response in a reduced basis, 8×8×8 k-mesh for the sum of the electric susceptibility, 12-point k-mesh for the exact exchange in that response): 7.6 min on 16 vCPUs (AMD EPYC).", "Together these used 2.1 vCPU-hours."]}}